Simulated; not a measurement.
{"formula": "LaCoTeO6", "space_group": "P312", "property": "quasiparticle band gap", "method": {"name": "G₀W₀ from r²SCAN with the DFT code's correction for the incomplete basis and the self-energy's off-diagonal terms, without phonons or spin–orbit coupling, but for the values that name the coupling", "program": "The DFT code, with the basis correction and the off-diagonal terms from", "known_error": "In our tests on 9 compounds of Fe, Co or Ni, G₀W₀ from r²SCAN with the basis correction and the self-energy's diagonal alone missed 9 measured band gaps by 0.3 eV on average (by 35% in the median) and by 0.4 at worst, and was too wide in 8 and too narrow in 1. Spin–orbit coupling was included in 7 of those tests."}, "notes": ["If the gap lies between d levels of Co, it is among the least sure in GW, and can change by over 0.5 eV with the functional that GW starts from.", "For the gap with spin–orbit coupling, each band edge is moved as the coupling moves it in r²SCAN.", "Excitons absorb light below this gap: by some tens of meV in a covalent semiconductor, by up to several tenths of an eV in an oxide, and by 1 to 4 eV where molecular ions or separate groups, such as NO₂⁻ or VO₄³⁻, hold them.", "Coordinates of k are in the reciprocal axes of the conventional cell."], "values": {"band_gap_eV": 3.66, "gap_type": "indirect, but nearly direct", "valence_top_at": "M", "conduction_bottom_at": "near k = (0.67, −0.33, 0.21)", "least_direct_gap_eV": 3.69, "least_direct_gap_at": "near k = (0.66, −0.33, 0.02)", "numerical_error_eV": 0.25, "quasiparticle_weight_at_valence_top": 0.7, "quasiparticle_weight_at_conduction_bottom": 0.71, "gap_between_the_same_states_in_r²SCAN_eV": 2.27, "gap_between_the_same_states_with_bare_exchange_eV": 17.4, "band_gap_with_spin_orbit_eV": 3.64, "gap_type_with_spin_orbit": "direct, or nearly so", "valence_top_with_spin_orbit_at": "near k = (0.66, −0.33, 0.02)", "conduction_bottom_with_spin_orbit_at": "near k = (0.66, −0.33, 0.02)", "least_direct_gap_with_spin_orbit_eV": 3.64}, "structure": {"cell": {"a": 5.055, "c": 5.265}, "sites": [["La", "1a", 0, 0, 0], ["Co", "1d", "1/3", "2/3", 0.5], ["Te", "1f", "2/3", "1/3", 0.5], ["O", "6l", 0.0017, 0.3734, 0.7042]], "relaxed_in": "r²SCAN+U (U = 2.3 eV on Co)", "starting_structure": "a calculated one from the Alexandria database"}, "ground_state": {"method": "r²SCAN+U", "program": "dft", "energy_above_hull_meV_per_atom": 0, "band_gap_eV": 3.12, "band_gap_with_spin_orbit_eV": 3.08, "magnetic_order": "none"}, "notes_on_the_results": {"notes": ["G₀W₀ starts from r²SCAN without the U, whose gap on this structure is 2.27 eV.", "Other k-points, in another valley or along a flat band, lie so near an edge in energy that whether the gap is direct is too close to tell. Taken at face value, the valence band is 0.01 eV lower at a point near k = (0.33, 0.33, 0.02) than at M, and the conduction band is 0.01 eV higher at a point near k = (0.34, 0.31, 0.01) than at a point near k = (0.67, −0.33, 0.21).", "In r²SCAN+U the valence-band top is at a point near k = (0.33, 0.33, 0.02), where G₀W₀'s band is too near its own top to tell which is higher.", "In r²SCAN+U the conduction-band bottom is at a point near k = (0.33, 0.33, 0.02), where G₀W₀'s band is too near its own bottom to tell which is lower.", "On 64 k-points, with the screening and the empty bands cut off at 100 eV, G₀W₀'s gap is an unconverged 3.82 eV between the two states that form the edges with the basis correction, but before the bands mix. Extrapolating the mesh, from 24 and 64 points, changes that by −0.01 eV. The DFT code's own correction for the incomplete basis, taken from two further runs on that finer mesh, one without it and one with it and with the program's own choice of bands and screening cutoff, changes it by −0.16 eV. The self-energy's off-diagonal terms, which let the bands mix, are from one more run on that mesh, with more bands, and change the gap by +0.01 eV. An edge lies between the mesh's points, where the correction is interpolated. The numerical error is about ±0.25 eV, mostly from the basis. The basis's share of that error isn't measured for this crystal, but is taken as 40% of the correction, and at least 0.25 eV. That of the mixing is taken as 1% of the gap.", "r²SCAN can mix the empty f levels of La with the d levels, which the off-diagonal terms can undo.", "The weights Z, the gaps between the same states and any remark on the bands' order are for the states before they mix.", "The compact d and f levels of Co and La converge very slowly with the basis in GW, so where they form a band edge, the gap rests on the DFT code's correction for that basis, and may be off by a few tenths of an eV. Its accuracy isn't established for Co, where the error may be larger.", "Spin–orbit coupling changes r²SCAN's gap by under 0.02 eV.", "The quasiparticle equation is linearised, but for the off-diagonal terms' effect, which is the difference between its roots with and without them. The weights Z are from the runs without the basis correction.", "The DFT code gives the quasiparticle levels and their correction for the basis, and our own scripts extrapolate them in k-points and interpolate them onto a denser mesh of k-points."]}, "run_times": {"this_property": ["G₀W₀@r²SCAN quasiparticle energies with their ground state, 2 runs (9 atoms, 305 bands, 100 eV screening cutoff): 17 s (24 k-points) and 36 s (4×4×4 k-mesh) on 4 vCPUs (AMD EPYC).", "r²SCAN+U single point with band energies, 2 runs (9 atoms, 448 k-points, bands at 4 k-points): 11 to 12 s each on 4 vCPUs (AMD EPYC).", "G₀W₀@r²SCAN quasiparticle energies without the basis correction, with their ground state (9 atoms, 4×4×4 k-mesh, 305 bands, 100 eV screening cutoff): 36 s on 4 vCPUs (Intel Xeon).", "G₀W₀@r²SCAN quasiparticle energies with the basis correction, with their ground state (9 atoms, 4×4×4 k-mesh, 225 bands, 100 eV screening cutoff): 42 s on 4 vCPUs (Intel Xeon).", "G₀W₀@r²SCAN quasiparticle energies with the basis correction and off-diagonal terms, with their ground state (9 atoms, 4×4×4 k-mesh, 282 bands, 100 eV screening cutoff): 2.7 min on 4 vCPUs (Intel Xeon).", "r²SCAN single point, 2 runs (9 atoms): 7 s (96 k-points) and 14 s (448 k-points) on 4 vCPUs (AMD EPYC).", "r²SCAN single point with band energies, 3 runs (9 atoms, 96 k-points): from 10 s (bands at 37 k-points) to 19 s (bands at 66 k-points) on 4 vCPUs (AMD EPYC), summing to 40 s.", "r²SCAN+SOC single point with band energies (9 atoms, 96 k-points, with a search for the band edges over many further k-points): 10 s on 16 vCPUs (AMD EPYC).", "r²SCAN single point with band energies (9 atoms, 96 k-points, bands at 4 k-points): 5 s on 4 vCPUs (AMD EPYC).", "Together these used 28 vCPU-minutes."]}}